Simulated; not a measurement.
{"formula": "Cr2SnTeO8", "space_group": "Cmmm", "property": "infrared spectrum", "method": {"name": "r²SCAN+U (U = 1 eV on Cr), from the harmonic vibrations at Γ and the Born charges, with those charges from Berry phases, and with the electronic permittivity in HSE06", "program": "dft", "known_error": "In our tests of r²SCAN on 200 measured infrared and Raman lines of 41 crystals, half of the frequencies were within 1.6% and nine in ten within 7%, soft ones worst, but no intensity was compared with a measurement; none of those tests was on a magnet."}, "notes": ["In our tests HSE06's electronic permittivity was 5% below the measured one in MnO, and 7 to 25% below PBEsol+U's in four oxides.", "By symmetry, the optical modes are 5Ag + 3B1g + 4B2g + 3B3g, seen in Raman spectra alone; 6B1u + 6B2u + 5B3u, seen in infrared spectra alone; and Au, seen in neither.", "Only a few kinds of bond are examined in naming a mode's motion, so it may also stretch others.", "The magnetic order has less symmetry than the atoms, and the modes are averaged over its domains, so any splitting that it causes is left out.", "The lines are at their harmonic, transverse frequencies. Stability away from Γ wasn't calculated. Intensities are areas, averaged over directions and for a mole of the formula as it's written. A relative one has the largest as 100, and is null where symmetry forbids the line. Brackets give the direction of the field that is absorbed. Only the main shares of the kinetic energy are given.", "The values leave out spin–orbit coupling.", "The remaining notes are on the crystal's structure and ground state.", "In our tests on oxides, the gap in r²SCAN with a U missed measured ones by 0.5 eV on average, and was about as often too wide as too narrow.", "r²SCAN+U can choose the wrong magnetic order, or give one to a crystal that really has none."], "values": {"infrared_active_lines": 17, "strongest_line_cm-1": 502, "its_intensity_km_per_mol": 3499, "total_intensity_km_per_mol": 9655, "highest_polar_longitudinal_frequency_cm-1": 800, "lines": [{"frequency_cm-1": 123, "symmetry": "B1g", "relative_intensity": null, "raman_active": true, "kinetic_energy": "O 100%"}, {"frequency_cm-1": 130, "symmetry": "B2u (∥ b)", "relative_intensity": 0, "raman_active": false, "kinetic_energy": "Sn 62%, Te 30%"}, {"frequency_cm-1": 195, "symmetry": "B3u (∥ a)", "relative_intensity": 0, "raman_active": false, "kinetic_energy": "Sn 53%, Te 35%"}, {"frequency_cm-1": 200, "symmetry": "B1u (∥ c)", "relative_intensity": 1, "raman_active": false, "kinetic_energy": "Cr 49%, Sn 26%"}, {"frequency_cm-1": 249, "symmetry": "B2u (∥ b)", "relative_intensity": 2, "raman_active": false, "kinetic_energy": "O 87%"}, {"frequency_cm-1": 261, "symmetry": "B2g", "relative_intensity": null, "raman_active": true, "kinetic_energy": "Cr 87%"}, {"frequency_cm-1": 279, "symmetry": "B3g", "relative_intensity": null, "raman_active": true, "kinetic_energy": "Cr 96%"}, {"frequency_cm-1": 279, "symmetry": "B2g", "relative_intensity": null, "raman_active": true, "kinetic_energy": "O 91%"}, {"frequency_cm-1": 294, "symmetry": "B1g", "relative_intensity": null, "raman_active": true, "kinetic_energy": "O 100%"}, {"frequency_cm-1": 304, "symmetry": "B2u (∥ b)", "relative_intensity": 9, "raman_active": false, "kinetic_energy": "O 86%"}, {"frequency_cm-1": 305, "symmetry": "Au", "relative_intensity": null, "raman_active": false, "kinetic_energy": "O 100%"}, {"frequency_cm-1": 307, "symmetry": "B3u (∥ a)", "relative_intensity": 23, "raman_active": false, "kinetic_energy": "O 73%, Cr 19%"}, {"frequency_cm-1": 333, "symmetry": "B1u (∥ c)", "relative_intensity": 2, "raman_active": false, "kinetic_energy": "Te 45%, Sn 44%"}, {"frequency_cm-1": 348, "symmetry": "B2u (∥ b)", "relative_intensity": 16, "raman_active": false, "kinetic_energy": "Cr 76%"}, {"frequency_cm-1": 371, "symmetry": "Ag", "relative_intensity": null, "raman_active": true, "kinetic_energy": "Cr 92%"}, {"frequency_cm-1": 374, "symmetry": "B3u (∥ a)", "relative_intensity": 4, "raman_active": false, "kinetic_energy": "Cr 51%, Te 25%, Sn 16%"}, {"frequency_cm-1": 406, "symmetry": "B1g", "relative_intensity": null, "raman_active": true, "kinetic_energy": "O 100%"}, {"frequency_cm-1": 494, "symmetry": "B3g", "relative_intensity": null, "raman_active": true, "kinetic_energy": "O 97%"}, {"frequency_cm-1": 498, "symmetry": "B2g", "relative_intensity": null, "raman_active": true, "kinetic_energy": "O 98%", "motion": "stretches Cr–O"}, {"frequency_cm-1": 502, "symmetry": "B1u (∥ c)", "relative_intensity": 100, "raman_active": false, "kinetic_energy": "O 67%, Cr 24%", "motion": "stretches Cr–O"}, {"frequency_cm-1": 506, "symmetry": "B2g", "relative_intensity": null, "raman_active": true, "kinetic_energy": "O 98%", "motion": "stretches Cr–O"}, {"frequency_cm-1": 560, "symmetry": "B2u (∥ b)", "relative_intensity": 22, "raman_active": false, "kinetic_energy": "O 94%"}, {"frequency_cm-1": 573, "symmetry": "B1u (∥ c)", "relative_intensity": 0, "raman_active": false, "kinetic_energy": "O 94%", "motion": "stretches Cr–O"}, {"frequency_cm-1": 573, "symmetry": "B3g", "relative_intensity": null, "raman_active": true, "kinetic_energy": "O 99%", "motion": "stretches Te–O and Cr–O"}, {"frequency_cm-1": 597, "symmetry": "B2u (∥ b)", "relative_intensity": 38, "raman_active": false, "kinetic_energy": "O 89%", "motion": "stretches Te–O"}, {"frequency_cm-1": 605, "symmetry": "B1u (∥ c)", "relative_intensity": 0, "raman_active": false, "kinetic_energy": "O 93%", "motion": "stretches Cr–O"}, {"frequency_cm-1": 609, "symmetry": "Ag", "relative_intensity": null, "raman_active": true, "kinetic_energy": "O 94%"}, {"frequency_cm-1": 655, "symmetry": "B3u (∥ a)", "relative_intensity": 21, "raman_active": false, "kinetic_energy": "O 92%", "motion": "stretches Te–O and Cr–O"}, {"frequency_cm-1": 667, "symmetry": "Ag", "relative_intensity": null, "raman_active": true, "kinetic_energy": "O 100%", "motion": "stretches Cr–O and Te–O"}, {"frequency_cm-1": 667, "symmetry": "B3u (∥ a)", "relative_intensity": 33, "raman_active": false, "kinetic_energy": "O 89%", "motion": "stretches Cr–O"}, {"frequency_cm-1": 725, "symmetry": "B1u (∥ c)", "relative_intensity": 1, "raman_active": false, "kinetic_energy": "O 96%", "motion": "stretches Cr–O and Te–O"}, {"frequency_cm-1": 728, "symmetry": "Ag", "relative_intensity": null, "raman_active": true, "kinetic_energy": "O 98%", "motion": "stretches Cr–O and Te–O"}, {"frequency_cm-1": 777, "symmetry": "Ag", "relative_intensity": null, "raman_active": true, "kinetic_energy": "O 100%", "motion": "stretches Cr–O"}]}, "structure": {"cell": {"a": 6.409, "b": 6.563, "c": 6.199}, "sites": [["Cr", "4k", 0, 0, 0.2492], ["Sn", "2b", 0.5, 0, 0], ["Te", "2c", 0.5, 0, 0.5], ["O", "4g", 0.1885, 0, 0], ["O", "4h", 0.2008, 0, 0.5], ["O", "8n", 0, 0.3051, 0.2651]], "relaxed_in": "r²SCAN+U (U = 1 eV on Cr)", "starting_structure": "a calculated one from the Alexandria database"}, "ground_state": {"method": "r²SCAN+U", "program": "dft", "energy_above_hull_meV_per_atom": 44, "magnetic_order": "antiferromagnetic"}, "notes_on_the_results": {"notes": ["The Born charges, as means over directions and each element's atoms, are 3.40 for Cr, 4.38 for Sn, 5.59 for Te and −2.10 for O. A line's dipole needn't follow from the mean Born charges, since their principal values run from 2.57 to 3.93 for Cr and from −2.93 to −1.11 for O."]}, "run_times": {"this_property": ["r²SCAN+U finite-difference Γ-point phonons with their ground state (24 atoms, 96 k-points, spin-polarised): 6.2 min on 16 vCPUs (AMD EPYC).", "r²SCAN+U single point with Berry-phase polarisation, 22 runs (24 atoms, 200 k-points, spin-polarised): 16 s to 2.5 min each on 16 vCPUs, summing to 23 min.", "HSE06 single point (24 atoms, 32 k-points, spin-polarised): 39 s on 16 vCPUs (AMD EPYC).", "HSE06 DFPT permittivity and Born charges with their ground state (24 atoms, 32 k-points, further k-points of its own for the field's response, spin-polarised): 5.7 min on 32 vCPUs (AMD EPYC).", "Together these used 11 vCPU-hours."]}}